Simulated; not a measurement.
{"formula": "Cs2Zr7CI18", "space_group": "R-3", "property": "electric field gradients and quadrupole couplings", "method": {"name": "r²SCAN+rVV10", "program": "dft", "known_error": "In our tests on 74 crystals, 83 quadrupole couplings of various elements lay typically 10% from the measured ones, and within 25% four times in five, though small ones can be far off."}, "notes": ["The gradients are for atoms at rest. Vzz is the tensor's principal value of largest size. A coupling is the size of eQVzz/h, for the isotope's tabulated quadrupole moment Q (Stone, IAEA, INDC(NDS)-0833, 2021). A site's number counts its element's sites in the structure's order.", "Spin–orbit coupling is left out, which can move the gradients at and beside I. In our tests it moved some heavy elements' by next to nothing, and Bi's in Bi₂Se₃ by over half."], "caution": "The crystal's structure or ground state is in some doubt; see the notes after the results.", "values": {"sites": {"Cs": {"Vzz_1e21_V_per_m2": -1.16, "asymmetry": 0.0, "isotope": "133Cs", "quadrupole_coupling_size_MHz": 0.096, "highest_NQR_line_MHz": 0.021}, "Zr1": {"Vzz_1e21_V_per_m2": -0.049, "asymmetry": 0.0, "isotope": "91Zr", "quadrupole_coupling_size_MHz": 0.207, "highest_NQR_line_MHz": 0.062}, "Zr2": {"Vzz_1e21_V_per_m2": -0.4, "asymmetry": 0.63, "isotope": "91Zr", "quadrupole_coupling_size_MHz": 1.7, "highest_NQR_line_MHz": 0.478}, "C": {"Vzz_1e21_V_per_m2": 0.005, "asymmetry": 0.0}, "I1": {"Vzz_1e21_V_per_m2": 27.9, "asymmetry": 0.42, "Vzz_axis": "at 16° to its shortest bond (to Zr)", "isotope": "127I", "quadrupole_coupling_size_MHz": 465, "highest_NQR_line_MHz": 135}, "I2": {"Vzz_1e21_V_per_m2": -26.5, "asymmetry": 0.62, "Vzz_axis": "at 86° to its shortest bond (to Zr)", "isotope": "127I", "quadrupole_coupling_size_MHz": 441, "highest_NQR_line_MHz": 124}, "I3": {"Vzz_1e21_V_per_m2": -23.3, "asymmetry": 0.73, "Vzz_axis": "at 89° to its shortest bond (to Zr)", "isotope": "127I", "quadrupole_coupling_size_MHz": 388, "highest_NQR_line_MHz": 107}}}, "structure": {"cell": {"a": 10.76, "c": 29.416}, "sites": [["Cs", "6c", 0, 0, 0.2766], ["Zr", "3a", 0, 0, 0], ["Zr", "18f", 0.0423, 0.1908, 0.5444], ["C", "3b", 0, 0, 0.5], ["I", "18f", 0.0373, 0.235, 0.9438], ["I", "18f", 0.045, 0.2431, 0.1671], ["I", "18f", 0.0522, 0.2374, 0.3882]], "relaxed_in": "r²SCAN+rVV10", "starting_structure": "a calculated one from the Materials Project"}, "ground_state": {"method": "r²SCAN+rVV10", "program": "dft", "energy_above_hull_meV_per_atom": 0, "magnetic_order": "none"}, "notes_on_the_results": {"notes": ["By Löwdin's projections, I1's p orbital along the axis of Vzz holds 1.65 electrons, and the two across it 1.84 each on average; I2's p orbital along the axis of Vzz holds 1.87 electrons, and the two across it 1.68 each on average; I3's p orbital along the axis of Vzz holds 1.85 electrons, and the two across it 1.69 each on average. These counts move charge from anions to cations, so they compare only between sites with like neighbours, and to about 0.03 electron. In our tests an imbalance of under 0.2 electron followed the gradient poorly.", "The remaining notes are on the crystal's structure and ground state.", "The ground state's band edges weren't searched for again with spin–orbit coupling, so its gap with that may be too wide.", "In r²SCAN+rVV10, a gap as narrow as this crystal's is often half the real one, or less."]}, "run_times": {"this_property": ["r²SCAN+rVV10 single point with electric field gradients (28 atoms, 50 k-points): 32 s on 16 vCPUs (AMD EPYC).", "r²SCAN+rVV10 single point (28 atoms, 50 k-points): 48 s on 16 vCPUs (AMD EPYC).", "Together these used 21 vCPU-minutes."]}}